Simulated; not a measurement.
{"formula": "CuAlGeS4", "space_group": "I-4", "property": "band gap", "method": {"name": "HSE06, without phonons or spin–orbit coupling, but for the values that name the coupling", "program": "dft", "known_error": "In our tests on 80 compounds of Cu or Ag, HSE06 missed the measured gap by 0.35 eV on average, and was usually too narrow."}, "notes": ["Coordinates of k are in the reciprocal axes of the conventional cell."], "structure": {"cell": {"a": 5.338, "c": 10.031}, "sites": [["Cu", "2a", 0, 0, 0], ["Al", "2b", 0, 0, 0.5], ["Ge", "2c", 0, 0.5, 0.25], ["S", "8g", 0.2452, 0.2498, 0.3719]], "relaxed_in": "r²SCAN", "starting_structure": "a calculated one, made by putting other elements into a structure from the Materials Project or the Crystallography Open Database and relaxing it with the learned potential PET-OMat"}, "values": {"band_gap_eV": 2.97, "gap_type": "indirect", "valence_top_at": "Γ", "conduction_bottom_at": "zone-boundary point k = (0, 0, 1)", "least_direct_gap_eV": 3.18, "least_direct_gap_at": "Γ", "band_gap_with_spin_orbit_eV": 2.96}, "ground_state": {"method": "r²SCAN", "program": "dft", "energy_above_hull_meV_per_atom": 0, "band_gap_eV": 2.06, "magnetic_order": "none"}, "notes_on_the_results": {"notes": ["The gap with spin–orbit coupling is HSE06's, less the 0.01 eV that the coupling takes from the gap in r²SCAN on this structure."]}, "run_times": {"this_property": ["HSE06 single point with band energies (7 atoms, 75 k-points, bands at 7 k-points): 13 s on 16 vCPUs (AMD EPYC).", "r²SCAN+SOC single point with band energies (7 atoms, 75 k-points, with a search for the band edges over many further k-points): 18 s on 16 vCPUs (AMD EPYC).", "Together these used 8.3 vCPU-minutes.", "Of these, the runs added for a study of the band edges with spin–orbit coupling (methods run: r²SCAN+SOC) used 4.8 vCPU-minutes.", "A calculation may also rest on runs that weren't added for it."]}}